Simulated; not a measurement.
{"formula": "TiVPtZn", "space_group": "F-43m", "property": "Bader charges", "method": {"name": "r²SCAN, with Bader's analysis of the density", "program": "our DFT code", "known_error": "In our tests on over 100 crystals, our DFT code's and VASP's mean charges of an element differed by 0.01 e in the median, and by about 0.3 e at most, in perchlorates, where our DFT code's match a calculation with all the electrons."}, "notes": ["A Bader charge is not an oxidation state: in a salt it's usually smaller, and in an alloy it also counts how the atoms share the space.", "Our own script averages the atoms' charges, and gives any maximum of the density on a bond between two like atoms of a non-metal or metalloid to those atoms.", "Electrons between the atoms, as in an electride, count as an atom's unless the density has a maximum there.", "The values leave out spin–orbit coupling.", "The remaining notes are on the crystal's structure and ground state.", "r²SCAN can give a metal moments that are too large, or that the real one lacks, and can choose the wrong order."], "structure": {"cell": {"a": 6.167}, "sites": [["Ti", "4a", 0, 0, 0], ["V", "4c", 0.25, 0.25, 0.25], ["Pt", "4d", 0.75, 0.75, 0.75], ["Zn", "4b", 0.5, 0.5, 0.5]], "relaxed_in": "r²SCAN", "starting_structure": "a calculated one from the Alexandria database"}, "values": {"mean_charges_e": {"Ti": 1.35, "V": 0.71, "Pt": -2.06, "Zn": 0.01}, "mean_basin_volumes_Å3": {"Ti": 10.0, "V": 12.1, "Pt": 23.8, "Zn": 12.8}}, "ground_state": {"method": "r²SCAN", "program": "our DFT code", "energy_above_hull_meV_per_atom": 0, "magnetic_order": "ferromagnetic"}, "run_times": {"this_property": ["Our DFT code, r²SCAN single point with Bader charges (4 atoms, 16×16×16 k-mesh, spin-polarised): 49 s on 4 vCPUs (AMD EPYC)."]}}